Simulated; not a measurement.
{"formula": "Nd2Ti2O5S2", "space_group": "I4/mmm", "property": "band gap", "method": {"name": "HSE06, without phonons or spin–orbit coupling", "program": "our DFT code", "known_error": "In our tests on 25 oxides of early transition metals to which it gave 2 to 4 eV, HSE06 missed the measured gap, mostly an edge of absorption, by 0.4 eV on average, and was usually too wide."}, "notes": ["Real 4f levels can lie within the gap, and absorb light below it.", "Coordinates of k are in the reciprocal axes of the conventional cell.", "The remaining notes are on the crystal's structure and ground state.", "Nd is calculated as trivalent, with its 4f electrons held in the core, so their moment and levels are left out. Its PAW file is pslibrary's, regenerated with an added f projector that was set by agreement with VASP."], "structure": {"cell": {"a": 3.847, "c": 23.306}, "sites": [["Nd", "4e", 0, 0, 0.3349], ["Ti", "4e", 0, 0, 0.0769], ["O", "2a", 0, 0, 0], ["O", "8g", 0, 0.5, 0.0958], ["S", "4e", 0, 0, 0.2032]], "relaxed_in": "r²SCAN", "starting_structure": "a measured one from the Crystallography Open Database"}, "values": {"band_gap_eV": 2.03, "gap_type": "direct", "valence_top_at": "Γ", "conduction_bottom_at": "Γ", "least_direct_gap_eV": 2.03}, "ground_state": {"method": "r²SCAN", "program": "our DFT code", "energy_above_hull_meV_per_atom": 0, "band_gap_eV": 1.2, "magnetic_order_without_4f_moments": "none"}, "notes_on_the_results": {"notes": ["The valence bands are as high at the zone-boundary point k = (0, 0, 1), to within 0.01 eV."]}, "run_times": {"this_property": ["Our DFT code, HSE06 single point with band energies (11 atoms, 147 k-points, bands at 2 k-points): 1.7 min on 16 vCPUs (AMD EPYC)."]}}